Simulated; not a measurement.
{"material": "Pnma PtSi(100) on Im-3m Nb(110)", "family": "joints between two conductors", "design": {"substrate": "Nb", "film": "PtSi", "fit": 1}, "method": "One abrupt interface between two stoichiometric slabs in vacuum, at 0 K, with the film strained to the substrate. Indices are on the axes of each space group's standard setting. Each crystal was relaxed beforehand in r²SCAN+rVV10 in VASP. The learned potential PET-MAD ranked its faces and endings, and with D3 chose the arrangement, and but for magnetic metals and some other magnets set the film's thinning and inner displacements and each slab's far face, which DFT holds as they are. r²SCAN+rVV10 in our DFT code (PAW, 480 eV, dipole correction) relaxed up to 6 Å on each side of the interface, and the same atoms of each slab alone, for up to three pairs of endings. The values are those of the pair with the highest work of separation less the cost of its two cuts, which is the potential's less what the bare slabs gain in DFT.", "check_against_measurements": {"summary": "The works were compared with published values for 30 pairs. The 6 pairs of solid elements, whose values rest on estimated surface energies, were 0.27 J/m² off (root mean square), but the 24 of a metal on a carbide, nitride or boride, mostly measured as liquid drops and then raised by 28% (the median by which the solid metals' calculated surface energies exceed their liquids' measured surface tensions), were 1.3 J/m² too high on average, and their differences hardly beat predicting none (1.15 against 1.26 J/m²). The work functions of 41 faces, nearly all of elements, were 0.31 eV off, and 0.11 eV too low on average. Works between other compounds, and the distance, are unchecked. About a fifth of the library was added after this comparison: most of its magnets, ordered alloys and semimetals, every crystal of over 24 atoms, and those with Pr, Nd or a noble gas.", "properties": {"work of separation": {"bar": "missed, with an error in a change of 1.18 J/m², against a bar of 0.45 and 1.44 for predicting no change", "least_change_taken_as_resolved": "1.45 J/m²"}, "contact potential": {"bar": "missed, with an error in a change of 0.41 eV, against a bar of 0.30 and 0.82 for predicting no change", "least_change_taken_as_resolved": "0.45 eV"}}}, "warnings": ["Nothing tests how far the two crystals would react in time, or whether this interface could be grown. Other faces, endings or oxygen contents can give very different values."], "substrate": {"formula": "Nb", "space_group": "Im-3m", "lattice_lengths_A": [3.294, 3.294, 3.294], "face": "(110)", "cells_in_the_ending": 1, "outer_planes_before_relaxing": "Nb, Nb at 2.3 Å", "bare_work_function_eV": 4.7}, "film": {"formula": "PtSi", "space_group": "Pnma", "lattice_lengths_A": [5.611, 3.606, 5.932], "face": "(100)", "cells_in_the_ending": 1, "outer_planes_before_relaxing": "Si, Pt₂ at 1.0 Å, Si at 2.0 Å, Si at 2.8 Å", "on_the_relaxed_bare_face": "each element's outermost atom lies at a depth of 0.0 Å for Si and 0.8 Å for Pt", "note": "The lattice lengths are the unstrained crystal's, and the bare levels the strained film's.", "bare_work_function_eV": 5.09}, "fit": "4 cells of PtSi(100) on 11 of Nb(110), with [010] along [3-3-1], in 84.4 Å² and 135 atoms; the film is strained by +0.9% and −2.3% in the plane and +0.8% along its normal", "values": {"work_of_separation_J_per_m2": 3.99, "shortest_distance_across_A": 2.41, "contact_potential_eV": 0.4}, "standard_errors": {}, "definitions": {"work_of_separation_J_per_m2": "The energy to part the interface into two relaxed slabs, with the film still strained.", "shortest_distance_across_A": "The shortest distance between an atom of the substrate and one of the film.", "contact_potential_eV": "The film's work function less the substrate's, on the bare faces that join."}, "search": ["the learned potential PET-MAD, with D3's dispersion, relaxed 32 placings, and has a work of separation of 4.05 J/m² for this one", "PtSi ends, before relaxing and in one cell of its face, in Si, Pt₂ at 1.0 Å, Si at 2.0 Å, Si at 2.8 Å"], "other_endings": [], "bonding": "shortest distance across 2.41 Å (Si–Nb, the film's atom first); contacts within 1.17 times their covalent radii and 0.7 Å of both atoms' shortest: Si–Nb 16.6 per nm² at 2.41–3.02 Å, Pt–Nb 17.8 per nm² at 2.76–3.37 Å", "structure": {"cell_A": [[-6.657, 2.69, 0.0], [-4.755, -10.759, 0.0], [0.0, 0.0, 38.4]], "symbols": "Nb Nb Nb Nb Nb Nb Nb Nb Nb Nb Nb Nb Nb Nb Nb Nb Nb Nb Nb Nb Nb Nb Nb Nb Nb Nb Nb Nb Nb Nb Nb Nb Nb Nb Nb Nb Nb Nb Nb Nb Nb Nb Nb Nb Nb Nb Nb Nb Nb Nb Nb Nb Nb Nb Nb Si Pt Pt Si Si Pt Pt Si Si Pt Pt Si Si Pt Pt Si Si Pt Pt Si Si Pt Pt Si Si Pt Pt Si Si Pt Pt Si Si Pt Pt Si Si Pt Pt Si Si Pt Pt Si Si Pt Pt Si Si Pt Pt Si Si Pt Pt Si Si Pt Pt Si Si Pt Pt Si Si Pt Pt Si Si Pt Pt Si Si Pt Pt Si Si Pt Pt Si", "substrate_atoms": 55, "positions_from_the_learned_potential_A": [[-8.56, -8.07, 7.17], [-7.61, -6.73, 9.4], [-8.56, -8.07, 11.74], [-7.58, -6.79, 14.02], [-8.45, -8.09, 16.54], [-9.51, -5.38, 7.17], [-8.56, -4.04, 9.4], [-9.51, -5.38, 11.74], [-8.56, -4.02, 14.02], [-9.4, -5.47, 16.2], [-5.71, -8.07, 7.17], [-4.76, -6.73, 9.4], [-5.71, -8.07, 11.74], [-4.73, -6.75, 14.03], [-5.68, -8.03, 16.44], [-6.66, -5.38, 7.17], [-5.71, -4.04, 9.4], [-6.66, -5.38, 11.74], [-5.69, -3.94, 14.0], [-6.54, -5.24, 16.06], [-7.61, -2.69, 7.17], [-6.66, -1.35, 9.4], [-7.61, -2.69, 11.74], [-6.7, -1.32, 14.08], [-7.71, -2.73, 16.53], [-3.81, -5.38, 7.17], [-2.86, -4.04, 9.4], [-3.8, -5.38, 11.74], [-2.9, -4.05, 14.04], [-3.79, -5.44, 16.43], [-4.76, -2.69, 7.17], [-3.81, -1.35, 9.4], [-4.75, -2.69, 11.74], [-3.83, -1.3, 14.14], [-4.91, -2.69, 16.49], [-5.71, -0.0, 7.17], [-4.76, 1.34, 9.4], [-5.71, 0.0, 11.74], [-4.72, 1.34, 14.15], [-5.83, 0.06, 16.34], [-1.9, -2.69, 7.17], [-0.95, -1.35, 9.4], [-1.9, -2.69, 11.74], [-0.96, -1.33, 14.11], [-2.09, -2.85, 16.2], [-2.86, -0.0, 7.17], [-6.66, -9.42, 9.4], [-2.85, 0.0, 11.74], [-6.64, -9.48, 14.19], [-2.83, -0.01, 16.67], [-0.0, -0.0, 7.17], [-10.46, -6.73, 9.4], [0.0, 0.0, 11.74], [-10.45, -6.78, 14.09], [-11.32, -8.04, 16.57], [-2.78, -0.45, 31.23], [-3.94, 1.42, 30.4], [-6.06, -7.85, 30.29], [-7.24, -6.01, 29.44], [-6.8, -9.41, 28.6], [-4.25, 0.79, 27.54], [-5.82, -7.35, 27.46], [-8.01, -7.91, 26.58], [-2.76, -0.47, 25.7], [-3.89, 1.42, 24.74], [-6.13, -7.93, 24.67], [-7.26, -6.04, 23.71], [-6.83, -9.37, 22.9], [-4.26, 0.83, 21.91], [-5.84, -7.3, 21.93], [-8.05, -7.89, 20.87], [-2.75, -0.46, 20.08], [-3.97, 1.37, 19.08], [-6.16, -7.94, 19.23], [-7.3, -6.16, 18.19], [-5.16, -5.82, 31.23], [-6.31, -3.96, 30.4], [-3.68, -2.47, 30.29], [-4.86, -0.63, 29.44], [-4.43, -4.03, 28.6], [-6.63, -4.59, 27.54], [-3.44, -1.97, 27.46], [-5.63, -2.53, 26.58], [-5.14, -5.85, 25.7], [-6.27, -3.96, 24.74], [-3.75, -2.55, 24.67], [-4.88, -0.66, 23.71], [-4.44, -3.99, 22.86], [-6.63, -4.55, 21.85], [-3.53, -1.95, 21.78], [-5.68, -2.52, 20.79], [-5.13, -5.84, 20.08], [-6.22, -4.03, 18.93], [-3.27, -2.6, 18.88], [-4.7, -0.83, 18.41], [-6.11, 0.9, 31.23], [-0.61, 0.08, 30.4], [-9.39, -6.5, 30.29], [-3.91, -7.36, 29.44], [-10.13, -8.06, 28.6], [-0.92, -0.56, 27.54], [-9.15, -6.01, 27.46], [-4.68, -9.26, 26.58], [-6.09, 0.87, 25.7], [-0.56, 0.07, 24.74], [-9.45, -6.58, 24.67], [-3.93, -7.38, 23.71], [-10.12, -8.02, 22.88], [-0.94, -0.51, 21.98], [-9.12, -5.97, 21.81], [-4.66, -9.16, 21.0], [-6.1, 0.92, 20.12], [-0.62, 0.18, 19.26], [-9.52, -6.64, 18.89], [-4.0, -7.33, 18.3], [-8.48, -4.48, 31.23], [-2.99, -5.3, 30.4], [-7.01, -1.12, 30.29], [-1.53, -1.98, 29.44], [-7.75, -2.68, 28.6], [-3.3, -5.94, 27.54], [-6.77, -0.63, 27.46], [-2.3, -3.88, 26.58], [-8.47, -4.51, 25.7], [-2.94, -5.31, 24.74], [-7.08, -1.21, 24.67], [-1.55, -2.0, 23.71], [-7.74, -2.66, 22.86], [-3.3, -5.89, 21.93], [-6.79, -0.6, 21.83], [-2.28, -3.83, 20.89], [-8.43, -4.59, 19.95], [-2.88, -5.38, 19.12], [-6.95, -1.23, 18.94], [-1.09, -1.79, 18.14]], "relaxed_positions_A": [[-8.56, -8.07, 7.17], [-7.61, -6.73, 9.4], [-8.56, -8.07, 11.74], [-7.58, -6.81, 13.97], [-8.49, -8.1, 16.51], [-9.51, -5.38, 7.17], [-8.56, -4.04, 9.4], [-9.51, -5.38, 11.74], [-8.58, -4.03, 13.97], [-9.42, -5.47, 16.19], [-5.71, -8.07, 7.17], [-4.76, -6.73, 9.4], [-5.71, -8.07, 11.74], [-4.74, -6.76, 13.99], [-5.68, -8.03, 16.39], [-6.66, -5.38, 7.17], [-5.71, -4.04, 9.4], [-6.66, -5.38, 11.74], [-5.71, -3.97, 13.94], [-6.57, -5.26, 16.03], [-7.61, -2.69, 7.17], [-6.66, -1.35, 9.4], [-7.61, -2.69, 11.74], [-6.71, -1.33, 14.05], [-7.76, -2.74, 16.5], [-3.81, -5.38, 7.17], [-2.86, -4.04, 9.4], [-3.8, -5.38, 11.74], [-2.9, -4.02, 14.01], [-3.83, -5.4, 16.43], [-4.76, -2.69, 7.17], [-3.81, -1.35, 9.4], [-4.75, -2.69, 11.74], [-3.85, -1.28, 14.1], [-4.93, -2.71, 16.45], [-5.71, -0.0, 7.17], [-4.76, 1.34, 9.4], [-5.71, 0.0, 11.74], [-4.75, 1.34, 14.08], [-5.9, 0.05, 16.32], [-1.9, -2.69, 7.17], [-0.95, -1.35, 9.4], [-1.9, -2.69, 11.74], [-0.97, -1.32, 14.07], [-2.13, -2.82, 16.2], [-2.86, -0.0, 7.17], [-6.66, -9.42, 9.4], [-2.85, 0.0, 11.74], [-6.66, -9.46, 14.13], [-2.9, 0.01, 16.54], [-0.0, -0.0, 7.17], [-10.46, -6.73, 9.4], [0.0, 0.0, 11.74], [-10.43, -6.78, 14.05], [-11.36, -8.03, 16.55], [-2.75, -0.45, 31.21], [-3.91, 1.41, 30.39], [-6.03, -7.85, 30.27], [-7.21, -6.02, 29.43], [-6.77, -9.41, 28.58], [-4.22, 0.78, 27.53], [-5.79, -7.36, 27.44], [-7.97, -7.92, 26.56], [-2.73, -0.48, 25.68], [-3.86, 1.41, 24.72], [-6.09, -7.94, 24.66], [-7.23, -6.05, 23.69], [-6.78, -9.38, 22.87], [-4.2, 0.82, 21.9], [-5.79, -7.3, 21.92], [-8.01, -7.89, 20.83], [-2.71, -0.45, 20.07], [-3.94, 1.34, 19.03], [-6.14, -7.96, 19.18], [-7.27, -6.18, 18.16], [-5.12, -5.83, 31.21], [-6.28, -3.96, 30.39], [-3.65, -2.48, 30.27], [-4.83, -0.64, 29.43], [-4.39, -4.03, 28.58], [-6.6, -4.6, 27.53], [-3.41, -1.98, 27.44], [-5.6, -2.54, 26.56], [-5.11, -5.86, 25.68], [-6.24, -3.97, 24.72], [-3.72, -2.56, 24.66], [-4.85, -0.67, 23.69], [-4.39, -4.0, 22.85], [-6.56, -4.55, 21.84], [-3.43, -1.95, 21.82], [-5.59, -2.53, 20.72], [-5.1, -5.85, 20.04], [-6.17, -4.06, 18.89], [-3.39, -2.61, 18.96], [-4.73, -0.82, 18.36], [-6.07, 0.89, 31.21], [-0.58, 0.07, 30.39], [-9.36, -6.51, 30.27], [-3.88, -7.37, 29.43], [-10.1, -8.07, 28.58], [-0.89, -0.57, 27.53], [-9.12, -6.02, 27.44], [-4.65, -9.27, 26.56], [-6.06, 0.86, 25.68], [-0.53, 0.06, 24.72], [-9.42, -6.59, 24.66], [-3.9, -7.39, 23.69], [-10.07, -8.03, 22.87], [-0.86, -0.51, 21.98], [-9.07, -5.96, 21.83], [-4.6, -9.15, 20.96], [-6.06, 0.9, 20.07], [-0.56, 0.14, 19.25], [-9.46, -6.65, 18.97], [-3.97, -7.38, 18.3], [-8.45, -4.49, 31.21], [-2.96, -5.31, 30.39], [-6.98, -1.13, 30.27], [-1.5, -1.99, 29.43], [-7.72, -2.69, 28.58], [-3.27, -5.95, 27.53], [-6.74, -0.64, 27.44], [-2.27, -3.89, 26.56], [-8.43, -4.52, 25.68], [-2.91, -5.32, 24.72], [-7.05, -1.21, 24.66], [-1.52, -2.01, 23.69], [-7.68, -2.67, 22.84], [-3.23, -5.87, 21.94], [-6.71, -0.61, 21.83], [-2.21, -3.84, 20.86], [-8.34, -4.57, 19.94], [-2.88, -5.4, 19.11], [-6.99, -1.24, 18.91], [-1.18, -1.79, 18.17]], "largest_force_eV_per_A": 0.055}, "run_times": ["structure search with the learned potential PET-MAD and D3 (135 atoms): 186 s on 16 vCPUs (AMD EPYC).", "r²SCAN+rVV10 relaxation of a slab in our DFT code, 3 runs (55 to 135 atoms): 31 to 352 s each on 16 vCPUs (AMD EPYC, Intel Xeon).", "r²SCAN+rVV10 single point of a slab in our DFT code (135 atoms): 163 s on 60 vCPUs (AMD EPYC).", "r²SCAN+rVV10 single point of a slab in our DFT code, 2 runs (55 to 80 atoms): 23 to 304 s each on 16 vCPUs (AMD EPYC, Intel Xeon)."]}